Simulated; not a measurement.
{"formula": "In2BP3O12", "space_group": "P6_3/m", "property": "the gap in a hybrid made for molecules, with unscreened exchange at long range", "method": {"name": "a long-range corrected hybrid, starting from the crystal as relaxed in r²SCAN", "program": "dft", "settings": {"hybrid": "CAM-B3LYP"}, "run_in": "CAM-B3LYP", "as_run": ["The DFT code calculated the crystal as relaxed in r²SCAN, with no atom moved, in CAM-B3LYP, which has 19% exact exchange at short range and 65% at long range, with parameters fitted to molecules."], "in_general": "CAM-B3LYP (Yanai et al., 2004) and LC-ωPBE (Vydrov and Scuseria, 2006) lack a crystal's screening. Spin–orbit coupling and zero-point motion are left out. Allowing for those, in our tests CAM-B3LYP's gaps were 1 to 3 eV too wide in semiconductors and main-group oxides, and LC-ωPBE's 4 to 5, reaching 5 and 7 with partly filled d shells. CAM-B3LYP was within about 1 eV in alkali halides and alkaline-earth fluorides. The DFT code gives the levels and the moments. Our own scripts find the band edges, taking levels between the k-mesh's points from a like hybrid of shorter range."}, "notes": ["The DFT code calculated the crystal as relaxed in r²SCAN, with no atom moved, in CAM-B3LYP, which has 19% exact exchange at short range and 65% at long range, with parameters fitted to molecules."], "values": {"band_gap_by_CAM-B3LYP_in_eV": 9.31}, "structure": {"cell": {"a": 8.205, "c": 7.8}, "sites": [["In", "4f", "1/3", "2/3", 0.0447], ["B", "2a", 0, 0, 0.25], ["P", "6h", 0.3501, 0.0417, 0.25], ["O", "6h", 0.0612, 0.1878, 0.25], ["O", "6h", 0.1244, 0.5131, 0.25], ["O", "12i", 0.1542, 0.735, 0.5866]], "relaxed_in": "r²SCAN", "starting_structure": "a measured one from the Crystallography Open Database"}, "notes_on_the_results": {"notes": ["Band gap (CAM-B3LYP): 9.31 eV, direct, at Γ. r²SCAN's own gap is 4.86 eV, and direct."]}, "run_times": {"this_calculation": ["CAM-B3LYP single point (36 atoms, 3×3×3 k-mesh): 66 s on 16 vCPUs (AMD EPYC).", "The DFT code, double-range-separated hybrid single point with band energies (36 atoms, 3×3×3 k-mesh, bands at 4 k-points): 2.0 min on 16 vCPUs (AMD EPYC).", "Together these used 50 vCPU-minutes."]}}